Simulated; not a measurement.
{"formula": "Mg2IrGa3", "space_group": "R-3m", "property": "electric field gradients and quadrupole couplings", "method": {"name": "r²SCAN", "program": "dft", "known_error": "In our tests on 74 crystals, 83 quadrupole couplings of various elements lay typically 10% from the measured ones, and within 25% four times in five, though small ones can be far off."}, "notes": ["Spin–orbit coupling is left out, which can move the gradients at and beside Ir. In our tests it moved some heavy elements' by next to nothing, and Bi's in Bi₂Se₃ by over half."], "caution": "Some of these results are doubtful; see the notes after them.", "values": {"sites": null}, "structure": {"cell": {"a": 5.214, "c": 12.536}, "sites": [["Mg", "6c", 0, 0, 0.3702], ["Ir", "3a", 0, 0, 0], ["Ga", "9d", 0.5, 0, 0.5]], "relaxed_in": "r²SCAN", "starting_structure": "a calculated one from the Alexandria database"}, "ground_state": {"method": "r²SCAN", "program": "dft", "energy_above_hull_meV_per_atom": 72, "magnetic_order": "none"}, "notes_on_the_results": {"notes": ["The gradients are for atoms at rest. Vzz is the tensor's principal value of largest size, in 10²¹ V/m², and η its asymmetry. C_Q is the size of eQVzz/h, for ¹⁹¹Ir, which has spin 3/2 and Q = +816 mb (Stone, IAEA, INDC(NDS)-0833, 2021). None is given as a value, since a gradient at Ir didn't settle.", "The gradient at Ir didn't settle, since its Vzz of about −0.35 changes by 0.15 on a coarser mesh of k-points.", "Vzz at other sites: Mg −0.24, Ga −8.71.", "At another element's site that isn't called unsure, a coarser mesh of k-points may change the gradient by up to a quarter, or by 0.04 × 10²¹ V/m² where it is small.", "The remaining notes are on the crystal's structure and ground state.", "Another structure of this formula, one from Alexandria in space group P6_3/mmc, lies 59 meV per atom below the crystal."]}, "run_times": {"this_property": ["r²SCAN single point with electric field gradients (6 atoms, 16×16×16 k-mesh, 800 eV cutoff): 59 s on 16 vCPUs (Intel Xeon).", "r²SCAN single point with electric field gradients (6 atoms, 2,000 k-points, 800 eV cutoff): 91 s on 4 vCPUs (Intel Xeon).", "Together these used 22 vCPU-minutes."]}}